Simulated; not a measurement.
{"property": "adsorption energy", "adsorbate": "GaMe3", "adsorbate_name": "trimethylgallium", "adsorbate_formula": "C3H9Ga", "surface": "bare monoclinic HfO₂(-111)", "series": ["Adsorption of compounds of Ga on bare monoclinic HfO₂(-111), changing the ligands", "Adsorption of the compounds MMe3 on bare monoclinic HfO₂(-111), changing the central atom M", "Adsorption of GaMe3 on bare oxides, changing the oxide", "Adsorption of GaMe3 on bare HfO₂, changing its form and face", "Adsorption of GaMe3 on monoclinic HfO₂(-111), changing how the surface is ended"], "definition": "The energy of the slab with one adsorbate, less those of the relaxed clean slab and the free adsorbate, so that a negative one means binding. It has no zero-point, thermal or spin–orbit term.", "method": "Plane-wave PAW DFT, with a dipole correction and Gaussian smearing of 0.01 eV, extrapolated to none. r²SCAN+rVV10 relaxed the slabs at a cutoff of 570 eV with the Γ point. rev-vdW-DF2, RPBE-D3, HSE06-D3 and ωB97M-V are self-consistent single points on those structures, at 510 eV (570 for ωB97M-V). D3 is the dftd3 library's, with zero damping for RPBE and Becke–Johnson damping for HSE06. The free adsorbate is in a box, at Γ, relaxed from a conformer that the learned potential OrbMol chose. The DFT code's cutoffs are the middle of a smooth edge, and its single points have its search for lower electronic states. The slab's runs have no spin, and that with the adsorbate was tested for a magnetic state.", "slab": "The slab was cut from the bulk crystal, with 3 trilayers, of which the lowest is held. Its back is bare and relaxed. Its cell has 72 O and 36 Hf, and one adsorbate on one side, which is 0.76 per nm².", "search": "The learned potential PET-MAD with D3 and another learned potential proposed poses from 240 starts and 48 further moves. DFT took a few steps in 10 trials, and went on to relax 4. The search was for the whole molecule, and didn't look for its reactions, whose products may lie much lower. Starts were put in contact, so a barrier may lie between the gas and a structure here.", "known_errors": "Against 25 measured energies of small molecules on bare MgO, TiO₂ and ZnO, r²SCAN+rVV10 passed our check. It missed them by 0.12 eV on average (20% of their mean), always binding too strongly, and changes between like cases by 0.08 eV (23%). The other methods' errors in the energies were 9% in rev-vdW-DF2, 17% in RPBE-D3, 24% in HSE06-D3 and 19% in ωB97M-V. None of those adsorbates had Ga, so this case counts as unchecked. In 76 adsorptions of molecules on silicon and, less often, its oxide and nitride, mostly weak ones, the mean differences from our values corrected to CCSD(T) were 8% (0.05 eV) for r²SCAN+rVV10, 10% for rev-vdW-DF2, 12% for ωB97M-V, 15% for RPBE-D3 and 17% for HSE06-D3. In 70 random cases, two searches that were at least as thorough as this one differed by over 0.05 eV in five (by up to 1.2 eV, or about 50%), and in a sixth only one of them found a minimum with the molecule whole. So a lower structure is missed in a few per cent or more. In 25 cases, 1.3 to 2 times the area moved the energy by 0.02 eV on average (1%), and 0.19 at most. In 27 cases on nine crystalline faces, a slab half as thick again moved it by 0.01 eV on average (1%) and 0.08 at most, but on rutile TiO₂(110) the thickness moved it by up to 0.3 eV (12%).", "adsorption_energy_eV": {"r²SCAN+rVV10": -1.6, "rev-vdW-DF2": -1.21, "RPBE-D3": -1.09, "HSE06-D3": -1.68, "ωB97M-V": -1.62}, "agreement": "The 5 functionals agree on the sign. They span 0.59 eV, or 37% of r²SCAN+rVV10's value.", "log10_of_the_desorption_rate_per_s": {"about": "Only an estimate, which takes the binding energy for the barrier. Its prefactor of 1e16 per second is assumed, and could be off by two or three powers of ten. Each 0.1 eV of error in the energy is about another, and r²SCAN+rVV10 mostly binds too strongly, so the true rate is probably higher, and may lie outside the range. A reaction may come first.", "150 °C": {"r²SCAN+rVV10": -3, "range_over_the_functionals": [-4, 3]}, "300 °C": {"r²SCAN+rVV10": 2, "range_over_the_functionals": [1, 6]}}, "in_r²SCAN+rVV10": {"geometry": {"about": "A bond here is a distance within 0.4 Å of the sum of two covalent radii, or 0.3 Å with H.", "binding": "Its Ga is bonded to 1 O of the surface; 1 of its C is bonded to 1 Hf of the surface.", "bonds_to_the_surface": {"adsorbate Ga (which had bonds to 3 C) to surface O (which had bonds to 2 Hf)": {"ang": [1.94], "bond_index_ICOBI": [0.5]}, "adsorbate C (which had bonds to 1 Ga and 3 H) to surface Hf (which had bonds to 6 O)": {"ang": [2.63], "bond_index_ICOBI": [0.25]}}, "height_of_its_lowest_C_over_the_outermost_O_ang": 1.72, "its_most_changed_bonds_free_and_adsorbed_ang": {"Ga–C": [[1.96, 2.085], [1.96, 1.994], [1.96, 1.961]]}, "angles_free_and_adsorbed_deg": {"at its bonded Ga": [[119.9, 120.0, 120.1], [109.0, 110.8, 122.2]]}, "largest_move_in_the_slab_but_for_H_ang": {"Hf": 0.1}, "shortest_distance_to_its_periodic_images_ang": 7.17}, "parts_of_the_energy_eV": {"straining_the_slab": 0.37, "straining_the_adsorbate": 0.66, "joining_the_two_in_those_shapes": -2.63}, "rVV10's_term_within_the_whole_eV": -0.43, "bader_charges_e": {"net_on_the_adsorbate's_atoms": -0.01, "at_its_closest_bonds_before_and_after": {"adsorbate Ga (which had bonds to 3 C)": [1.31, 1.46], "surface O (which had bonds to 2 Hf)": [-1.25, -1.32], "adsorbate C (which had bonds to 1 Ga and 3 H)": [-0.41, -0.52], "surface Hf (which had bonds to 6 O)": [2.69, 2.71]}}, "dipole_of_the_free_adsorbate_debye": 0.0, "shift_of_the_vacuum_level_on_adsorption_eV": 0.07, "other_relaxed_structures": [{"binding": "Its Ga is bonded to 1 O of the surface; 1 of its C is bonded to 1 Hf of the surface.", "closest_bonds": ["adsorbate Ga (which had bonds to 3 C) to surface O (which had bonds to 3 Hf), 2.01 Å", "adsorbate C (which had bonds to 1 Ga and 3 H) to surface Hf (which had bonds to 6 O), 2.89 Å"], "energy_from_the_same_zero_eV": -1.55}], "structure": {"about": "In Å, from the slab's nearest atom, with z along the outward normal.", "cell_ang": [[11.87, 0.0, 0.0], [-4.945, 11.033, 0.0], [0.0, 0.0, 30.0]], "adsorbate": ["Ga -0.71 -0.38 1.77", "C 0.65 0.26 3.03", "H 0.31 0.20 4.06", "H 0.91 1.30 2.82", "H 1.56 -0.33 2.94", "C -1.39 -2.25 1.80", "H -0.79 -2.90 1.16", "H -2.45 -2.29 1.51", "H -1.34 -2.70 2.80", "C -2.29 0.99 1.72", "H -2.63 0.61 2.69", "H -2.04 2.04 1.88", "H -3.22 0.96 1.13"], "nearest_atoms_of_the_slab": ["O 0.00 0.00 0.00", "O -0.17 -2.42 -1.23", "Hf -1.64 0.97 -0.83", "O -2.77 -0.96 -0.65", "O -2.73 2.88 -0.51", "Hf -2.19 -2.99 -1.14", "O -0.95 -4.74 -0.93", "O -3.39 -4.54 -0.46", "O -3.42 1.05 -2.14", "Hf -4.65 -0.53 -1.47", "O -0.30 2.60 -0.89", "Hf 0.95 -4.21 -1.47", "O -5.78 1.26 -1.17", "Hf -4.59 2.94 -1.45", "O 2.88 -0.86 -0.47", "Hf 1.05 -0.78 -1.52", "O -5.67 3.74 -0.01", "Hf -1.53 4.39 -1.18"]}}, "orbital_levels_from_the_vacuum_eV": {"about": "A thin slab's edges differ from a thick crystal's, and may be those of either face. An empty level within 1.2 eV of the vacuum is left out.", "r²SCAN+rVV10": {"clean_slab_over_the_whole_zone": {"highest_filled": -6.84, "lowest_empty": -2.36}, "free_adsorbate": {"highest_filled": -6.41}, "clean_slab_on_the_mesh": {"highest_filled": -6.86, "lowest_empty": -2.3}, "with_the_adsorbate_on_the_mesh": {"highest_filled": -6.33, "lowest_empty": -2.38, "shares_of_those_on_the_adsorbate": [0.88, 0.01]}}, "HSE06": {"clean_slab_over_the_whole_zone": {"highest_filled": -7.52, "lowest_empty": -1.91}, "free_adsorbate": {"highest_filled": -7.02}, "with_the_adsorbate_on_the_mesh": {"highest_filled": -6.89, "lowest_empty": -1.97, "shares_of_those_on_the_adsorbate": [0.9, 0.04]}}}, "runs_below": "They are those on the slab with its adsorbate, and any that ran out of memory. The references' had like inputs, and are left out with their warnings. The first steps were stopped after six on purpose, which the DFT code can call a failure.", "run_times": ["relaxations with a learned potential, and not DFT (121 atoms): 28 s on one shared H100.", "search for poses with the learned potential PET-MAD-S 1.6.0 and D3 (121 atoms): 1,140 s on 16 vCPUs (AMD EPYC).", "r²SCAN+rVV10 first steps from several poses in the DFT code, 3 runs (121 atoms): 332 to 778 s each on 8 vCPUs (AMD EPYC).", "r²SCAN+rVV10 relaxation, 4 runs (121 atoms): 72 to 583 s each on 8 vCPUs (AMD EPYC, Intel Xeon).", "run in the DFT code that needed more memory, 2 runs: 292 to 302 s each on 8 vCPUs (AMD EPYC).", "r²SCAN+rVV10 single point, 2 runs (121 atoms): 231 to 297 s each on 16 vCPUs (AMD EPYC).", "rev-vdW-DF2 and RPBE single points (121 atoms): 99 s on 8 vCPUs (AMD EPYC).", "HSE06 single point (121 atoms): 23 s on one H200.", "ωB97M-V single point (121 atoms): 42 s on one H200."]}